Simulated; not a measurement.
{"series": "HfCl3* → HfCl2* + Cl*, on the clean faces of conductors", "what_changes": "the face", "about": "These values are gathered from the members' own records, and the series may have further members that aren't given here. A pair of members is compared in the methods that have both. The methods disagree on it if two put it in opposite orders, each by more than any stated margin, and it's otherwise too close to tell if one is within that margin. Signs are counted likewise. A percentage is null where the mean size is within the margin. Agreement between methods doesn't show that they're right.", "quantities": [{"quantity": "the reaction's energy, in eV", "methods_and_checks": ["Plane-wave PAW DFT. rev-vdW-DF2 made the structures and vibrations, from starts that learned potentials proposed, and r²SCAN+rVV10, optB88-vdW and RPBE are single points on those structures. optB88-vdW is close kin to rev-vdW-DF2, so their agreement shows little, and RPBE has no dispersion, so it binds large fragments too weakly. A star marks what is adsorbed. Each fragment is alone in its cell on a clean face, where a film that grows is crowded and rough. Energies are electronic, with no zero-point energy unless they say so. Against 9 binding energies of H, O and small molecules on Ru, Rh and Ir, derived from measurements, the mean absolute error was 0.33 eV (29% of the mean size) in rev-vdW-DF2, 0.49 (43%) in r²SCAN+rVV10, 0.33 (29%) in optB88-vdW and 0.29 (25%) in RPBE. In rev-vdW-DF2, all of them were too strong. RPBE's error is mostly that of NH₃ and two alkanes, which it binds too weakly or not at all. In rev-vdW-DF2, 7 differences between them of over 0.2 eV (0.61 on average) were 25% off, and 100% had the right sign. So rev-vdW-DF2 missed our pass mark (0.2 eV and 25%, with differences under 50% off and 85% right in sign). Trends between faces are barely tested. No measured case had a halogen, a precursor or a large ligand, or was on Mo or a compound. In all 26 whole reactions that were checked against tabulated enthalpies (of metal halides, carbonyls and RuO₄), all four methods put the way from the gaseous precursor to the film too far uphill, by a mean 1.6 to 1.9 eV a molecule (47% to 57% of the mean size). Their spread doesn't show this error, and how it's shared among the steps is unknown."], "members": [{"member": "HfN(100)", "rev-vdW-DF2": -0.12, "r²SCAN+rVV10": -0.12, "optB88-vdW": -0.18, "RPBE": -0.29}, {"member": "HfSi(210)", "rev-vdW-DF2": 0.56, "r²SCAN+rVV10": 0.69, "optB88-vdW": 0.57, "RPBE": 0.62}], "agreement": {"margin": 0.05, "all methods but RPBE": {"on_each_member's_sign": {"agree": 2, "disagree": 0}, "on_each_pair's_order": {"agree": 1, "disagree": 0}}, "all methods": {"on_each_member's_sign": {"agree": 2, "disagree": 0}, "on_each_pair's_order": {"agree": 1, "disagree": 0}}, "r²SCAN+rVV10 against rev-vdW-DF2": {"on_each_member's_sign": {"agree": 2, "disagree": 0}, "on_each_pair's_order": {"agree": 1, "disagree": 0}, "mean_difference": 0.065, "mean_absolute_difference_as_percent_of_the_mean_size": 19.1, "mean_absolute_difference_in_changes_between_members_as_percent_of_their_mean_size": 19.1}, "optB88-vdW against rev-vdW-DF2": {"on_each_member's_sign": {"agree": 2, "disagree": 0}, "on_each_pair's_order": {"agree": 1, "disagree": 0}, "mean_difference": -0.025, "mean_absolute_difference_as_percent_of_the_mean_size": 10.3, "mean_absolute_difference_in_changes_between_members_as_percent_of_their_mean_size": 10.3}, "RPBE against rev-vdW-DF2": {"on_each_member's_sign": {"agree": 2, "disagree": 0}, "on_each_pair's_order": {"agree": 1, "disagree": 0}, "mean_difference": -0.055, "mean_absolute_difference_as_percent_of_the_mean_size": 33.8, "mean_absolute_difference_in_changes_between_members_as_percent_of_their_mean_size": 33.8}}}, {"quantity": "the barrier, as the rise from the reactants to the highest of them, the top and the products, in eV", "methods_and_checks": ["Plane-wave PAW DFT. rev-vdW-DF2 made the structures and vibrations, from starts that learned potentials proposed, and r²SCAN+rVV10, optB88-vdW and RPBE are single points on those structures. optB88-vdW is close kin to rev-vdW-DF2, so their agreement shows little, and RPBE has no dispersion, so it binds large fragments too weakly. A star marks what is adsorbed. Each fragment is alone in its cell on a clean face, where a film that grows is crowded and rough. Energies are electronic, with no zero-point energy unless they say so. Against 15 barriers of small molecules on Ru, Rh, Ir and NiAl, derived from measurements (three are those of functionals that match molecular beams, one of them RPBE), the mean absolute error was 0.41 eV (46% of the mean size) in rev-vdW-DF2, 0.50 (55%) in r²SCAN+rVV10, 0.35 (39%) in optB88-vdW and 0.16 (18%) in RPBE. On average rev-vdW-DF2 put the 7 from the gas 0.56 eV (77%) too low, the 5 splittings on the surface 0.29 eV (31%) too low and the 3 recombinations 0.28 eV (22%) too high. In rev-vdW-DF2, 29 differences between them of over 0.2 eV (0.87 on average) were 58% off, and 86% had the right sign. So rev-vdW-DF2 missed our pass mark (0.2 eV and 25%, with differences under 50% off and 85% right in sign). RPBE met it. Trends between faces are barely tested. No measured case had a halogen, a precursor or a large ligand, or was on Mo or a silicide. In all 26 whole reactions that were checked against tabulated enthalpies (of metal halides, carbonyls and RuO₄), all four methods put the way from the gaseous precursor to the film too far uphill, by a mean 1.6 to 1.9 eV a molecule (47% to 57% of the mean size). Their spread doesn't show this error, and how it's shared among the steps is unknown."], "members": [{"member": "HfN(100)", "rev-vdW-DF2": 0.38, "r²SCAN+rVV10": 0.46, "optB88-vdW": 0.33, "RPBE": 0.38}, {"member": "HfSi(210)", "rev-vdW-DF2": 0.81, "r²SCAN+rVV10": 0.95, "optB88-vdW": 0.85, "RPBE": 1.06}], "agreement": {"margin": 0.05, "all methods but RPBE": {"on_each_member's_sign": {"agree": 2, "disagree": 0}, "on_each_pair's_order": {"agree": 1, "disagree": 0}}, "all methods": {"on_each_member's_sign": {"agree": 2, "disagree": 0}, "on_each_pair's_order": {"agree": 1, "disagree": 0}}, "r²SCAN+rVV10 against rev-vdW-DF2": {"on_each_member's_sign": {"agree": 2, "disagree": 0}, "on_each_pair's_order": {"agree": 1, "disagree": 0}, "mean_difference": 0.11, "mean_absolute_difference_as_percent_of_the_mean_size": 18.5, "mean_absolute_difference_in_changes_between_members_as_percent_of_their_mean_size": 14.0}, "optB88-vdW against rev-vdW-DF2": {"on_each_member's_sign": {"agree": 2, "disagree": 0}, "on_each_pair's_order": {"agree": 1, "disagree": 0}, "mean_difference": -0.005, "mean_absolute_difference_as_percent_of_the_mean_size": 7.6, "mean_absolute_difference_in_changes_between_members_as_percent_of_their_mean_size": 20.9}, "RPBE against rev-vdW-DF2": {"on_each_member's_sign": {"agree": 2, "disagree": 0}, "on_each_pair's_order": {"agree": 1, "disagree": 0}, "mean_difference": 0.125, "mean_absolute_difference_as_percent_of_the_mean_size": 21.0, "mean_absolute_difference_in_changes_between_members_as_percent_of_their_mean_size": 58.1}}}]}